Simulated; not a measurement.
{"formula": "Rb2Pb2TeO6", "space_group": "C2/m", "property": "refractive index and optical absorption", "method": {"name": "r²SCAN by independent particles, moved to HSE06's gap, without excitons, local fields, phonons or spin–orbit coupling", "program": "dft", "known_error": "In our tests on 54 crystals with direct gaps over 1.2 eV, it missed the refractive index measured below the gap by 3% on average, while Abbe numbers were about a quarter too high, and absorption near the edge was often only half the measured."}, "notes": ["If p, d or f levels of Pb and Te form a band edge, spin–orbit coupling mixes them, which can brighten a weak or forbidden transition, though not one that parity forbids, and can shrink the spread between polarisations.", "The onsets share the error of HSE06's gap. In our tests on 56 compounds of Tl, Pb or Bi, HSE06 without spin–orbit coupling missed the measured gap by 0.5 eV on average, and was usually too wide.", "Coordinates of k are in the reciprocal axes of the conventional cell.", "The remaining notes are on the crystal's structure and ground state.", "The gap in r²SCAN is typically 20 to 30% too narrow, by our tests.", "With spin–orbit coupling a gap in r²SCAN is usually too narrow, so it needn't be nearer the real one than the gap without."], "caution": "Some of these results are doubtful; see the notes after them.", "structure": {"cell": {"a": 6.571, "b": 10.051, "c": 6.825, "beta": 108.14}, "sites": [["Rb", "4g", 0, 0.1854, 0], ["Pb", "4h", 0, 0.3362, 0.5], ["Te", "2c", 0, 0, 0.5], ["O", "4i", 0.1642, 0, 0.3126], ["O", "8j", 0.1856, 0.1425, 0.6636]], "relaxed_in": "r²SCAN", "starting_structure": "a calculated one from the Alexandria database"}, "values": {"refractive_index_at_long_wavelengths": 1.99, "electronic_permittivity": 3.97, "refractive_index_at_589_nm": 2.07, "refractive_index_at_589_nm_by_polarisation": {"perpendicular to the ab plane": 1.94, "along a": 2.12, "along b": 2.15}, "birefringence_at_long_wavelengths": 0.183, "birefringence_at_589_nm": 0.21, "abbe_number": null, "onset_of_direct_absorption_at_1_per_μm_eV": 3.69, "onset_above_band_gap_eV": 1.1, "onset_of_direct_absorption_at_10_per_μm_eV": 3.92, "direct_absorption_at_589_nm_per_μm": 0, "efficiency_of_an_ideal_solar_cell_0.5_μm_thick_by_direct_absorption_percent": 0.6}, "ground_state": {"method": "r²SCAN", "program": "dft", "energy_above_hull_meV_per_atom": 66, "magnetic_order": "none"}, "notes_on_the_results": {"notes": ["Every transition is moved up by 0.68 eV, which makes the least direct gap 2.59 eV, as in HSE06. That is also its band gap.", "The transition across r²SCAN's least direct gap, at the zone-boundary point k = (0, 0, 0.5), is forbidden or nearly so: its Kane energy 2|p|²/m is under 0.01 eV. The first transition at that point whose mean Kane energy is 1 eV or more lies 2.28 eV higher.", "Direct absorption that is under 1 per μm, but can still matter in a thick piece, begins at the least direct gap of 2.59 eV.", "Some polarisation reaches 1 per μm at 3.68 eV, and at 3.81 eV all of them do, a spread of 0.14 eV. The first polarisation lies nearly perpendicular to the bc plane and the last along b, 90° apart.", "Up to 10 eV, the mean ε₂, smoothed by 0.1 eV, has peaks of 4.0 at 4.6 eV, 4.5 at 5.7 eV, 3.2 at 7.6 eV and 3.7 at 9.7 eV.", "The mean index rises by 0.0633 from 656 to 486 nm, for an Abbe number of 16.9, which doesn't count, since the crystal absorbs at or near those wavelengths.", "Sunlight (AM1.5G) offers 5.1 mA/cm² above the band gap of 2.59 eV, of which a film 500 nm thick on a mirror, with no reflection at its front, absorbs 0.3. With only the radiative loss of a perfect absorber with that gap, a film's efficiency would be 0.6%.", "Spin–orbit coupling, which is left out, narrows the least direct gap by 0.16 eV, and may move the onsets by as much."]}, "run_times": {"this_property": ["HSE06 single point with band energies (11 atoms, 45 k-points, bands at 6 k-points): 15 s on 16 vCPUs (Intel Xeon).", "r²SCAN single point with independent-particle optics (11 atoms, 84 k-points, 91 bands, k·p interpolation between the k-points): 36 s on 4 vCPUs (AMD EPYC).", "r²SCAN single point with independent-particle optics (11 atoms, 84 k-points, 1 k-point for the optics, 18 empty bands): 14 s on 4 vCPUs (AMD EPYC).", "Together these used 7.3 vCPU-minutes."]}}